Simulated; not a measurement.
{"formula": "Li2CeMoO4", "space_group": "I-4m2", "property": "magnetic ground state among collinear orders", "method": {"name": "r²SCAN+U (U = 1 eV on Ce and 2.7 eV on Mo)", "program": "dft", "known_error": "On oxides and halides of Ce and uranium we have tested it on only two measured magnets, which are too few to give its error."}, "notes": ["The moments are spins alone, and a site's is that within a sphere whose radius is about 0.4 of its atom's shortest bond. That holds only a third to three quarters of a 4d or 5d ion's spin.", "A label such as O2 counts that element's sites, in the structure's order.", "The gap in r²SCAN+U may be too narrow, but a U on Mo or W can also open a gap in a crystal that is really a metal."], "caution": "Some of these results are doubtful; see the notes after them.", "structure": {"cell": {"a": 4.444, "c": 10.054}, "sites": [["Li", "2a", 0, 0, 0], ["Li", "2c", 0, 0.5, 0.25], ["Ce", "2b", 0, 0, 0.5], ["Mo", "2d", 0, 0.5, 0.75], ["O", "4e", 0, 0, 0.2514], ["O", "4f", 0, 0.5, 0.5382]], "relaxed_in": "r²SCAN+U (U = 1 eV on Ce and 2.7 eV on Mo)", "starting_structure": "a calculated one from the Alexandria database"}, "values": {"magnetic_order": "antiferromagnetic", "kind_of_order_is_decided_in_this_method": true, "net_moment_μB_per_formula_unit": 0.0, "site_moments_μB": {"Ce": [0.91, -0.91], "Mo": [1.73, -1.73], "O2": [0.04, -0.04]}, "list_of_orders": [{"order": "the ground state's order (spins opposed in all of the Mo–Mo pairs at 4.46 Å, half at 5.92 Å and half of the Ce–Mo pairs at 3.35 Å)", "energy_meV_per_magnetic_atom": -38}, {"order": "spins opposed in half of the Mo–Mo pairs at 4.46 Å, half at 5.92 Å and 3/4 of the Ce–Mo pairs at 3.35 Å", "energy_meV_per_magnetic_atom": -19.5}, {"order": "spins opposed in half of the Mo–Mo pairs at 4.46 Å, half at 5.92 Å and 1/4 of the Ce–Mo pairs at 3.35 Å", "energy_meV_per_magnetic_atom": -16.1}, {"order": "Ce opposed to Mo (spins opposed in none of the Mo–Mo pairs at 4.46 Å, none at 5.92 Å and all of the Ce–Mo pairs at 3.35 Å)", "energy_meV_per_magnetic_atom": 0}]}, "ground_state": {"method": "r²SCAN+U", "program": "dft", "energy_above_hull_meV_per_atom": 140}, "notes_on_the_results": {"notes": ["By their coarse meshes of k-points, the list's energies can be several meV off.", "One compound that might be among its lowest competing phases, LiCe₉Mo₁₆O₃₅ (space group C2/m, with 61 atoms in its primitive cell), went uncalculated, so the energy above the hull may be too low.", "The lowest calculated mixture of competing phases rests on the fitted energy of Mo, with which that metal's compounds are usually off by 0.1 eV for each of its atoms, and seldom by over 0.3. Alloys and other metal-rich compounds of Mo are left out in r²SCAN+U, and one of them might lower the mixture.", "Mo spins are opposed in all of the Mo–Mo pairs at 4.44 Å and in half at 5.93 Å. Ce spins are opposed in all of the Ce–Ce pairs at 4.44 Å and in half at 5.93 Å. The spins form (110) layers 1.6 Å apart, two up and two down. The pairs of Mo spins that O bridges at over 140° are Mo–O–Mo at 4.44 Å (179°), all opposed.", "This is the lowest state found from seven collinear starts. The list's distances and energies, per Ce or Mo atom, are from rougher runs with fewer k-points, on the structure relaxed from parallel spins. With the two compared states relaxed and with the full k-points, this state lies 40 meV per Ce or Mo atom below the state that parallel spins led to. Some spins of a parallel start turned over by themselves, so there is no relaxed parallel state to compare with. The list leaves out further states, from +2.8 up.", "The electrons with a U may settle in several states, and this is the lowest that a search found in this cell. The moment on Ce is the spin alone, without the orbital moment, which opposes the spin and is usually larger. A run that starts from free atoms' orbitals, with high parallel spins, ends instead in a metal. That lies 6 meV per atom above the lowest state that a search of the orbitals finds, with both on a starting guess that a learned potential had relaxed and DFT hadn't."]}}